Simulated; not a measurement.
{"formula": "Y6SiAs2Te3", "space_group": "C2/m", "property": "optical response and colour of a metal", "method": {"name": "r²SCAN+rVV10", "program": "dft", "known_error": "In our tests on 21 metals, its reflectance near 633 nm missed the measured one by 4 percentage points in the median, but by 19 to 28 in copper, TiN and AuAl₂, and in an earlier test by 38 in VN."}, "notes": ["The spectrum is that of independent particles, without local fields or spin–orbit coupling. The free electrons' damping isn't calculated, but taken as 0.1 eV. The transitions between bands are smeared by 0.1 eV, and their lifetimes, which would smooth peaks and dips, are left out.", "A reflectance is a flat surface's at normal incidence, and the colour is that of its mirror reflection in daylight. They and ε are means over polarisations. The film is free-standing and has that mean ε, and the sunlight is AM1.5G. The sphere is far smaller than the wavelength, and a value for a range is a mean over photon energy.", "The lowest plasmon is taken as the first energy at which ε₁ rises through zero with an ε₂ under 2, or under 5 if that zero is sharp. The strongest peak of energy loss can lie far higher. Over 8 eV ε₁ often grazes zero, so the plasmon can be many eV wide, and another zero could have counted. Its energy hasn't been tested against measurement."], "structure": {"cell": {"a": 18.566, "b": 4.194, "c": 8.546, "beta": 104.73}, "sites": [["Y", "4i", 0.1576, 0, 0.0976], ["Y", "4i", 0.1731, 0, 0.5666], ["Y", "4i", 0.4947, 0, 0.7705], ["Si", "2a", 0, 0, 0], ["As", "4i", 0.3329, 0, 0.6656], ["Te", "2c", 0, 0, 0.5], ["Te", "4i", 0.3317, 0, 0.1671]], "relaxed_in": "r²SCAN+rVV10", "starting_structure": "a calculated one from the Alexandria database"}, "values": {"unscreened_plasma_energy_of_free_electrons_eV": 3.72, "least_unscreened_plasma_energy_over_polarisations_eV": 3.07, "polarisation_of_plasmon_and_onset": "in the direction in which the crystal conducts best", "lowest_plasmon_eV": 15.93, "interband_onset_eV": null, "reflectance_percent": {"450 nm": 32, "550 nm": 31, "633 nm": 30, "650 nm": 31}, "permittivity_at_633_nm": {"ε1": 7.0, "ε2": 7.0}, "interband_ε2": {"0.5 eV": 1.4, "0.75 eV": 0.62, "1 eV": 0.68, "1.25 eV": 2.8, "1.5 eV": 4.9, "2 eV": 6.8, "3 eV": 8.2, "5 eV": 9.8}, "colour_CIELAB": {"L*": 62, "a*": 1, "b*": -1, "C*": 2}, "sunlight_absorbed_by_an_opaque_piece_percent": 63, "daylight_through_a_10_nm_film_percent": 48, "width_of_hyperbolic_range_eV": 0.17, "absorption_of_a_small_sphere_in_water_um2_per_um3": {"400 to 700 nm": 12, "700 to 1350 nm": 10}, "mean_interband_ε2_from_800_to_2500_nm": 1.9}, "ground_state": {"method": "r²SCAN+rVV10", "program": "dft", "energy_above_hull_meV_per_atom": 3, "magnetic_order": "none"}, "notes_on_the_results": {"notes": ["The free electrons' plasma energy is 3.72 eV (4.1 along b, 3.9 at 49° from a and 3.1 at 35° from c). The plasmon is given for light polarised in the direction in which the crystal conducts best. That polarisation's ε₁ first rises through zero at 1.13 eV, but with an ε₂ of 3.0 that is too damped to count as a plasmon. With such a loss a zero counts only if its width is under a fifth of its energy, and this one's width is 0.24 eV, which depends on the assumed damping. The lowest zero that is sharp, or has little loss, is the plasmon at 15.93 eV.", "Up to 8 eV, the mean ε₂ of the transitions between bands has a local peak of 10 at 5.3 eV. For light polarised in the direction in which the crystal conducts best, the ε₂ of the transitions between bands is already over 1 at 0.3 eV, the lowest energy that is looked at, so no onset is given. But it falls under 1 higher up. Counting only energies below 5 eV, it stays there longest from 0.49 eV, and that stretch ends at 1.01 eV. A clear window, in which it stays under 1 just above the plasmon, is looked for only where the plasmon lies under 5 eV.", "At 633 nm, depending on the polarisation, the reflectance runs from 28 to 33%, a contrast of 5 points.", "Between 0.5 and 5 eV, a small sphere of it in water absorbs with its most prominent peak at 1.04 eV, where its cross-section for each volume is 30 μm² per μm³ and ε is −3.5 + 2.2i for the polarisation that absorbs most. By 5 eV that cross-section has risen further, to 40. The sphere's plasmon needs ε₁ near −3.5 and a small ε₂.", "From 0.91 eV to 1.08 eV the crystal is hyperbolic: ε₁ is negative for one polarisation and positive for another, and in both larger in size than ε₂. The loss matters least at 0.96 eV, where ε is −6.5 + 2.6i at 49° from a and 3.3 + 1.3i at 34° from c. Its lower end is set by the positive ε₁, and just beyond it ε is 1.4 + 1.5i at 35° from c. Its upper end is set by the negative ε₁, and just beyond it ε is −1.9 + 2.1i at 48° from a."]}, "run_times": {"this_property": ["r²SCAN+rVV10 single point with independent-particle optics (12 atoms, 192 k-points, 96-point k-mesh for the optics, 194 bands, k·p interpolation between the k-points): 72 s on 16 vCPUs (AMD EPYC)."]}}